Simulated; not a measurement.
{"formula": "Ba8HfTi7O24", "space_group": "I4mm", "property": "electric field gradients and quadrupole couplings", "method": {"name": "r²SCAN", "program": "dft", "known_error": "In our tests on 74 crystals, 83 quadrupole couplings of various elements lay typically 10% from the measured ones, and within 25% four times in five, though small ones can be far off."}, "notes": ["The gradients are for atoms at rest. Vzz is the tensor's principal value of largest size. A coupling is the size of eQVzz/h, for the isotope's tabulated quadrupole moment Q (Stone, IAEA, INDC(NDS)-0833, 2021). A site's number counts its element's sites in the structure's order.", "Spin–orbit coupling is left out, which can move the gradients at and beside Hf. In our tests it moved some heavy elements' by next to nothing, and Bi's in Bi₂Se₃ by over half.", "The remaining notes are on the crystal's structure and ground state.", "The gap in r²SCAN is typically 20 to 30% too narrow, by our tests."], "structure": {"cell": {"a": 8.004, "c": 16.408}, "sites": [["Ba", "8c", 0.2456, 0.2456, 0], ["Ba", "8c", 0.2483, 0.2483, 0.2525], ["Hf", "2a", 0, 0, 0.6262], ["Ti", "2a", 0, 0, 0.1311], ["Ti", "2a", 0, 0, 0.3797], ["Ti", "2a", 0, 0, 0.877], ["Ti", "4b", 0, 0.5, 0.1319], ["Ti", "4b", 0, 0.5, 0.3809], ["O", "2a", 0, 0, 0.2435], ["O", "2a", 0, 0, 0.4927], ["O", "2a", 0, 0, 0.7496], ["O", "2a", 0, 0, 0.9913], ["O", "4b", 0, 0.5, 0.2432], ["O", "4b", 0, 0.5, 0.4914], ["O", "8d", 0.2488, 0, 0.3715], ["O", "8d", 0.2488, 0, 0.1221], ["O", "8d", 0.2513, 0, 0.8718], ["O", "8d", 0.2582, 0, 0.6202]], "relaxed_in": "r²SCAN", "starting_structure": "an ordered model of a disordered alloy, made by putting other elements into a structure from the Materials Project or the Crystallography Open Database and relaxing it with the learned potential PET-OMat"}, "values": {"sites": {"Ba1": {"Vzz_1e21_V_per_m2": -0.98, "asymmetry": 0.59, "isotope": "137Ba", "quadrupole_coupling_size_MHz": 5.57, "highest_NQR_line_MHz": 2.94}, "Ba2": {"Vzz_1e21_V_per_m2": -1.44, "asymmetry": 0.7, "isotope": "137Ba", "quadrupole_coupling_size_MHz": 8.24, "highest_NQR_line_MHz": 4.45}, "Hf": {"Vzz_1e21_V_per_m2": 9.6, "asymmetry": 0.0, "isotope": "177Hf", "quadrupole_coupling_size_MHz": 782, "highest_NQR_line_MHz": 168}, "Ti1": {"Vzz_1e21_V_per_m2": 2.2, "asymmetry": 0.0, "Vzz_axis": "along c (towards a neighbouring O)", "isotope": "49Ti", "quadrupole_coupling_size_MHz": 13.1, "highest_NQR_line_MHz": 2.81}, "Ti2": {"Vzz_1e21_V_per_m2": 1.78, "asymmetry": 0.0, "Vzz_axis": "along c (towards a neighbouring O)", "isotope": "49Ti", "quadrupole_coupling_size_MHz": 10.6, "highest_NQR_line_MHz": 2.28}, "Ti3": {"Vzz_1e21_V_per_m2": -2.08, "asymmetry": 0.0, "Vzz_axis": "along c (towards a neighbouring O)", "isotope": "49Ti", "quadrupole_coupling_size_MHz": 12.4, "highest_NQR_line_MHz": 2.66}, "Ti4": {"Vzz_1e21_V_per_m2": -4.26, "asymmetry": 0.36, "Vzz_axis": "at right angles to c (towards a neighbouring O)", "isotope": "49Ti", "quadrupole_coupling_size_MHz": 25.5, "highest_NQR_line_MHz": 5.39}, "Ti5": {"Vzz_1e21_V_per_m2": -1.01, "asymmetry": 0.02, "Vzz_axis": "at right angles to c (towards a neighbouring O)", "isotope": "49Ti", "quadrupole_coupling_size_MHz": 6.05, "highest_NQR_line_MHz": 1.3}, "O1": {"Vzz_1e21_V_per_m2": 2.36, "asymmetry": 0.0, "isotope": "17O", "quadrupole_coupling_size_MHz": 1.46, "highest_NQR_line_MHz": 0.439}, "O2": {"Vzz_1e21_V_per_m2": 1.76, "asymmetry": 0.0, "isotope": "17O", "quadrupole_coupling_size_MHz": 1.09, "highest_NQR_line_MHz": 0.327}, "O3": {"Vzz_1e21_V_per_m2": 1.25, "asymmetry": 0.0, "isotope": "17O", "quadrupole_coupling_size_MHz": 0.773, "highest_NQR_line_MHz": 0.232}, "O4": {"Vzz_1e21_V_per_m2": 2.0, "asymmetry": 0.0, "isotope": "17O", "quadrupole_coupling_size_MHz": 1.24, "highest_NQR_line_MHz": 0.372}, "O5": {"Vzz_1e21_V_per_m2": 1.9, "asymmetry": 0.3, "isotope": "17O", "quadrupole_coupling_size_MHz": 1.17, "highest_NQR_line_MHz": 0.346}, "O6": {"Vzz_1e21_V_per_m2": 1.59, "asymmetry": 0.01, "isotope": "17O", "quadrupole_coupling_size_MHz": 0.985, "highest_NQR_line_MHz": 0.295}, "O7": {"Vzz_1e21_V_per_m2": 3.15, "asymmetry": 0.16, "isotope": "17O", "quadrupole_coupling_size_MHz": 1.95, "highest_NQR_line_MHz": 0.581}, "O8": {"Vzz_1e21_V_per_m2": 3.12, "asymmetry": 0.43, "isotope": "17O", "quadrupole_coupling_size_MHz": 1.93, "highest_NQR_line_MHz": 0.561}, "O9": {"Vzz_1e21_V_per_m2": 3.03, "asymmetry": 0.14, "isotope": "17O", "quadrupole_coupling_size_MHz": 1.88, "highest_NQR_line_MHz": 0.561}, "O10": {"Vzz_1e21_V_per_m2": 1.14, "asymmetry": 0.44, "isotope": "17O", "quadrupole_coupling_size_MHz": 0.706, "highest_NQR_line_MHz": 0.204}}}, "ground_state": {"method": "r²SCAN", "program": "dft", "energy_above_hull_meV_per_atom": 6, "magnetic_order": "none"}, "run_times": {"this_property": ["r²SCAN single point with electric field gradients (40 atoms, 75 k-points): 16 s on 16 vCPUs (AMD EPYC)."]}}